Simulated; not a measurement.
{"formula": "BaMn3Cr4O12", "space_group": "Im-3", "property": "magnetic ground state among collinear orders", "method": {"name": "r²SCAN+U (U = 1.7 eV on Mn and 1 eV on Cr)", "program": "dft", "known_error": "On oxides and halides with a U in our tests, it told rightly whether a magnet has a net moment or is an antiferromagnet in 158 of 184, missed measured ordered moments by 0.3 μB on average, and gave an order to 10 of 11 that really have none. Its competing phases and elements may have used any of our builds. Put on one zero, their energies agreed within 0.13 meV per atom in nine of ten, but about one magnetic run in fifty ended in another state."}, "notes": ["The moments are spins alone, and a site's is that within a sphere whose radius is about 0.4 of its atom's shortest bond.", "The polarisation is averaged over about 0.1 eV."], "caution": "Some of these results are doubtful; see the notes after them.", "values": {"magnetic_order": "ferromagnetic", "kind_of_order_is_decided_in_this_method": false, "net_moment_μB_per_formula_unit": 23.0, "magnetisation_T": 1.31, "site_moments_μB": {"Mn": 3.43, "Cr": 2.33}, "spin_polarisation_at_fermi_level_percent": 100, "whole_band_gap_of_the_insulating_spin_eV": 3.81, "list_of_orders": [{"order": "parallel spins", "energy_meV_per_magnetic_atom": 0}, {"order": "spins opposed in 1/4 of the Cr–Mn pairs at 3.22 Å and half of the Cr–Cr pairs at 3.72 Å", "energy_meV_per_magnetic_atom": 13.8}, {"order": "spins opposed in 1/3 of the Cr–Mn pairs at 3.22 Å and none of the Cr–Cr pairs at 3.72 Å", "energy_meV_per_magnetic_atom": 14.7}, {"order": "Cr opposed to Mn (spins opposed in all of the Cr–Mn pairs at 3.22 Å and none of the Cr–Cr pairs at 3.72 Å)", "energy_meV_per_magnetic_atom": 58}]}, "structure": {"cell": {"a": 7.433}, "sites": [["Ba", "2a", 0, 0, 0], ["Mn", "6b", 0, 0.5, 0.5], ["Cr", "8c", 0.25, 0.25, 0.25], ["O", "24g", 0, 0.1828, 0.3155]], "relaxed_in": "r²SCAN+U (U = 1.7 eV on Mn and 1 eV on Cr)", "starting_structure": "a calculated one from the Alexandria database"}, "ground_state": {"method": "r²SCAN+U", "program": "dft", "energy_above_hull_meV_per_atom": 54}, "notes_on_the_results": {"notes": ["By their coarse meshes of k-points, the list's energies can be several meV off.", "This is the lowest state found from ten collinear starts. The list's distances and energies, per Mn or Cr atom, are from rougher runs with fewer k-points, on the structure relaxed from parallel spins. With the two compared states relaxed and with the full k-points, the best other state lies 10.0 meV per Mn or Cr atom higher. The list leaves out further states, from +16.3 up.", "The electrons with a U may settle in several states, and this is the lowest that a search found in this cell.", "The ground state's Fermi level lies about 0.2 eV below a gap of about 1.4 eV, with 1 hole between them for every 20 atoms. It is a half-metal, with its gap in the minority spin.", "The crystal comes out as a metal with its U, which suits insulators: a U favours moments, and an order of charges or orbitals that would open a gap can be missed."]}}